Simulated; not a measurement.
{"material": "amorphous Al₇₀Hf₂₃Nb₇ oxide", "nominal_atomic_percent": {"Al": 26.07, "Hf": 8.57, "Nb": 2.61, "O": 62.76}, "how_its_cells_were_made": "The learned potential PET-MAD-S 1.6 cooled 6 melts of about 99 atoms (starting temperature 3200 to 4400 K) at 71 to 96 K/ps, with its pressure corrected to DFT's, to 45% of their starting temperature, and then to 300 K in a few ps. VASP, in r²SCAN+rVV10 without spin, then relaxed each glass's atoms and volume at 0 K. Springs kept the hot anions from pairing. So fast a quench leaves more disorder than a real glass has, and the composition may really crystallise or unmix.", "cell": "Number 2 of 6. One cell's values scatter about the glass's.", "atoms_in_the_cell": {"Al": 26, "Hf": 9, "Nb": 2, "O": 62}, "structure": {"method": "A learned potential's quench, last relaxed in r²SCAN+rVV10 by our DFT code.", "cubic_cell_side_angstrom": 10.329, "positions_angstrom": {"Al": [[2.07, 5.43, 9.11], [3.03, 3.52, 5.45], [0.54, 7.67, 0.54], [2.55, 0.44, 4.39], [0.15, 4.0, 5.71], [3.46, 7.57, 8.01], [6.19, 4.22, 5.18], [10.07, 0.19, 9.75], [7.97, 8.2, 9.02], [9.82, 2.93, 8.51], [4.57, 9.46, 3.11], [3.62, 7.45, 0.74], [2.27, 7.31, 3.47], [7.17, 3.29, 8.37], [7.65, 1.63, 6.14], [2.07, 6.42, 6.0], [3.71, 2.11, 2.08], [10.15, 0.23, 4.43], [6.48, 9.01, 1.21], [9.38, 5.06, 10.26], [1.68, 9.93, 1.85], [6.98, 0.52, 8.98], [5.92, 6.09, 9.62], [5.13, 7.04, 5.12], [0.43, 8.91, 7.12], [9.93, 7.42, 3.58]], "Hf": [[4.38, 4.9, 2.62], [3.78, 0.21, 9.94], [6.5, 1.81, 1.37], [5.11, 9.73, 6.82], [1.5, 3.1, 0.55], [1.92, 1.26, 7.06], [4.28, 2.99, 8.81], [7.41, 9.58, 4.21], [7.12, 6.43, 2.11]], "Nb": [[8.03, 6.57, 6.61], [8.85, 3.88, 2.78]], "O": [[3.69, 9.33, 8.4], [7.99, 4.88, 1.09], [4.41, 7.02, 9.5], [5.47, 5.54, 1.03], [4.49, 4.05, 4.67], [7.32, 4.02, 3.86], [0.66, 10.22, 8.29], [3.01, 4.17, 9.93], [3.36, 2.97, 7.07], [7.02, 2.19, 9.82], [4.96, 8.31, 1.79], [0.33, 2.73, 6.98], [6.85, 3.19, 6.48], [8.33, 2.23, 2.06], [2.29, 1.21, 1.16], [2.11, 2.07, 5.06], [2.88, 5.84, 7.62], [3.12, 6.44, 2.14], [9.3, 5.27, 6.22], [2.61, 1.6, 8.97], [6.32, 5.8, 5.96], [3.91, 0.82, 3.25], [2.74, 3.57, 2.22], [9.24, 8.03, 7.56], [5.4, 8.78, 4.54], [4.5, 2.02, 0.4], [8.87, 6.08, 3.19], [10.29, 1.93, 9.91], [8.6, 4.16, 8.84], [7.69, 7.9, 5.39], [0.92, 7.05, 4.7], [9.41, 9.06, 3.97], [0.76, 10.17, 5.84], [1.82, 7.88, 7.08], [8.43, 9.87, 9.74], [0.04, 4.21, 1.34], [6.45, 0.45, 5.69], [10.03, 3.44, 4.13], [8.64, 1.0, 4.82], [5.27, 1.17, 8.23], [7.58, 8.35, 2.47], [5.31, 3.02, 2.4], [0.62, 4.4, 9.25], [8.26, 1.67, 7.82], [2.92, 9.13, 0.76], [0.4, 9.48, 0.66], [5.91, 10.29, 0.13], [4.73, 7.74, 6.75], [5.71, 6.19, 3.56], [6.74, 9.3, 8.06], [3.39, 6.66, 4.78], [1.05, 0.49, 3.27], [1.95, 6.92, 10.08], [6.32, 0.1, 2.59], [0.82, 7.63, 2.29], [9.51, 6.85, 10.16], [7.24, 6.59, 8.35], [1.73, 4.71, 5.58], [6.92, 7.57, 0.17], [5.77, 4.38, 8.81], [2.79, 9.04, 3.43], [3.35, 0.15, 6.01]]}}, "density": {"method": "The volume that VASP's r²SCAN+rVV10 gave after the learned potential's quench.", "known_error": "It was 4% from the measured density (root mean square) in 45 oxide glasses and dense films.", "g_per_cm3": 5.25}, "thermal_conductivity": {"method": "Calculated by the harmonic theory of Allen and Feldman, in r²SCAN+rVV10 without spin, by our plane-wave PAW DFT code. That relaxed the cell's atoms again at its volume, to 0.003 eV/Å, and found its force constants by perturbation theory, at 500 eV and Γ. They were interpolated to 4×4×4 wavevectors, with the long-ranged forces of the Born charges. A mode's diffusivity sums its couplings to the others by the heat flux, and we gave that sum's delta function a Gaussian's standard deviation of 1.4 meV, which is four spacings of the lower half of the modes. The modes have Bose–Einstein statistics, and the structure is frozen at every temperature. Anharmonicity, the long free paths of sound waves, any electrons' heat and a film's interfaces are left out.", "known_error": "It usually reads low, and it failed its check on films. For about 55 bulk oxide glasses at room temperature, it gave a median 0.8 of the measured value, and 0.65 to 1.1 for eight in ten. About a quarter of those were measured as diffusivities, which we multiplied by our own heat capacities. For 19 oxide and nitride films the median was 0.8 too, but that range was 0.5 to 1.6, and it predicted the changes between one laboratory's films no better than assuming none. In–Zn and In–Ga–Zn oxides read 0.45 to 0.75, and no oxide of Hf or Zr could be checked. Other temperatures are nearly unchecked, and the cold values can be much lower still, as Si₃N₄'s was at 100 K.", "at_300_k_w_per_m_k": 1.09, "along_x_y_and_z_at_300_k_w_per_m_k": [1.08, 1.06, 1.13], "by_temperature_w_per_m_k": {"100 K": 0.412, "150 K": 0.65, "200 K": 0.841, "250 K": 0.985, "300 K": 1.09, "400 K": 1.23, "500 K": 1.31, "600 K": 1.36}}, "dielectric_response": {"method": "Perturbation theory in r²SCAN+rVV10 by our DFT code, on a shifted 2×2×2 mesh, with the ions' part from the harmonic modes at Γ. One soft mode can dominate that part in a cell.", "known_error": "These weren't themselves checked against measurements. In 356 oxide cells both constants were a median 2% above those of a method in VASP, whose static constant erred by about 25% against measured oxides. That one was 1.6 to 1.8 times too high for five of nine films with much La or Zr, and only 0.4 to 0.6 of the four highest measured constants, those of Nb₂O₅, SrTa₂O₆, LaLuO₃ and a bismuth borate.", "electronic_dielectric_constant": 3.39, "static_dielectric_constant": 12.7, "mean_born_charges_e": {"Al": 2.92, "Hf": 4.63, "Nb": 5.31, "O": -2.07}}, "run_times": ["r²SCAN+rVV10 relaxation, perturbation theory with a field and Allen–Feldman sums in our DFT code (99 atoms): 458 s on 16 vCPUs (AMD EPYC)."]}